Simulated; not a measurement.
{"formula": "LaCeCu2Ge2", "space_group": "P-3m1", "property": "optical response and colour of a metal", "method": {"name": "r²SCAN", "program": "dft", "known_error": "In our tests on 21 metals, its reflectance near 633 nm missed the measured one by 4 percentage points in the median, but by 19 to 28 in copper, TiN and AuAl₂, and in an earlier test by 38 in VN."}, "notes": ["The spectrum is that of independent particles, without local fields or spin–orbit coupling. The free electrons' damping isn't calculated, but taken as 0.1 eV. The transitions between bands are smeared by 0.1 eV, and their lifetimes, which would smooth peaks and dips, are left out.", "A reflectance is a flat surface's at normal incidence, and the colour is that of its mirror reflection in daylight. They and ε are means over polarisations. The film is free-standing and has that mean ε, and the sunlight is AM1.5G. The sphere is far smaller than the wavelength, and a value for a range is a mean over photon energy. The dip is the lowest clear local minimum from 390 to 750 nm, and its place is only rough.", "The lowest plasmon is taken as the first energy at which ε₁ rises through zero with an ε₂ under 2, or under 5 if that zero is sharp. The strongest peak of energy loss can lie far higher. Over 8 eV ε₁ often grazes zero, so the plasmon can be many eV wide, and another zero could have counted. Its energy hasn't been tested against measurement.", "The remaining notes are on the crystal's structure and ground state.", "r²SCAN leaves the 4f electron of trivalent Ce at the Fermi level, which can make an insulator a metal. A partly filled 4f shell has several states in r²SCAN, and a calculation can end in one that is up to 0.1 eV per atom above the lowest.", "r²SCAN can give a metal moments that are too large, or that the real one lacks, and can choose the wrong order."], "caution": "The crystal's structure or ground state is in some doubt; see the notes after the results.", "values": {"unscreened_plasma_energy_of_free_electrons_eV": 1.63, "least_unscreened_plasma_energy_over_polarisations_eV": 0.83, "polarisation_of_plasmon_and_onset": "across c", "lowest_plasmon_eV": 13.75, "interband_onset_eV": null, "reflectance_percent": {"450 nm": 39, "550 nm": 43, "633 nm": 47, "650 nm": 49}, "permittivity_at_633_nm": {"ε1": 1.7, "ε2": 15}, "dip_in_reflectance": {"wavelength_nm": 440, "reflectance_percent": 38}, "interband_ε2": {"0.5 eV": 8.4, "0.75 eV": 12, "1 eV": 31, "1.25 eV": 32, "1.5 eV": 23, "2 eV": 15, "3 eV": 12, "5 eV": 10}, "colour_CIELAB": {"L*": 72, "a*": 3, "b*": 5, "C*": 6}, "sunlight_absorbed_by_an_opaque_piece_percent": 51, "daylight_through_a_10_nm_film_percent": 33, "width_of_hyperbolic_range_eV": 0.0, "absorption_of_a_small_sphere_in_water_um2_per_um3": {"400 to 700 nm": 16, "700 to 1350 nm": 4.6}, "mean_interband_ε2_from_800_to_2500_nm": 23}, "structure": {"cell": {"a": 4.284, "c": 8.152}, "sites": [["La", "1a", 0, 0, 0], ["Ce", "1b", 0, 0, 0.5], ["Cu", "2d", "1/3", "2/3", 0.2574], ["Ge", "2d", "1/3", "2/3", 0.7458]], "relaxed_in": "r²SCAN", "starting_structure": "a calculated one from the Open Quantum Materials Database"}, "ground_state": {"method": "r²SCAN", "program": "dft", "energy_above_hull_meV_per_atom": 0, "magnetic_order": "ferromagnetic", "kind_of_order_is_decided_in_this_method": false}, "notes_on_the_results": {"notes": ["The free electrons' plasma energy is 1.63 eV (1.9 across c and 0.8 along c). The plasmon is given for light polarised across c, where the crystal conducts best. That polarisation's ε₁ first rises through zero at 0.40 eV, but with an ε₂ of 18 that is too damped to count as a plasmon. The lowest zero that is sharp, or has little loss, is the plasmon at 13.75 eV.", "Up to 8 eV, the mean ε₂ of the transitions between bands has a local peak of 35 at 1.2 eV. For light polarised across c, the ε₂ of the transitions between bands is already over 1 at 0.3 eV, the lowest energy that is looked at, so no onset is given. A clear window, in which it stays under 1 just above the plasmon, is looked for only where the plasmon lies under 5 eV.", "The absorption of a small sphere of it in water has no strong, clear peak between 0.5 and 5 eV, but rises to 46 μm² per μm³ by 5 eV. The sphere's plasmon needs ε₁ near −3.5 and a small ε₂.", "From 4.79 eV to 5.09 eV, ε₁ is negative for one polarisation and positive for another, and that is the widest of several such stretches. But to count as hyperbolic it has to be larger in size than ε₂ in both, and no such range is 0.05 eV wide. Within that stretch it comes nearest at 4.89 eV, where ε is 1.4 + 10i across c and −1.8 + 12i along c.", "r²SCAN puts the filled d bands of Cu too high, so any transitions from them begin too low, in a true metal by some tenths of an eV. These are the figures of the magnetic order that is given, and can change much with that order. The plasma energy and colour can be far off if the moments are false. Correlation, which makes the electrons of a narrow f band heavier, is left out, so the real plasma energies are probably lower. r²SCAN misplaces the f levels of La and Ce, so the transitions from or to them are unreliable.", "The remaining notes are on the crystal's structure and ground state.", "The magnetic order is undecided, since the lowest states are too close to rank with confidence."]}, "run_times": {"this_property": ["r²SCAN single point with independent-particle optics (6 atoms, 900 k-points, 62 empty bands, k·p interpolation between the k-points, spin-polarised): 32 min on 4 vCPUs (Intel Xeon)."]}}